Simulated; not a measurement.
{"formula": "CeSe4Br6", "space_group": "P-1", "property": "orbital make-up of the electronic states", "method": {"name": "r²SCAN+rVV10, with Löwdin's projections of the states", "program": "our DFT code", "known_error": "In our tests on 61 crystals, our DFT code and VASP agreed within 0.05 eV on a centre and 1 point on a share nine times in ten, but another choice of orbitals often changes a share by 10 to 60% of itself, and typically moves a centre by 0.1 eV, or by 0.3 for an early metal's d and 0.7 for a metal's p."}, "notes": ["Our DFT code projects the states on free atoms' orbitals, made orthogonal by Löwdin's method, and our own script averages over energy, so counts and shares are approximate.", "A shell's centre is the mean energy of the middle 80% of its filled states, over all its element's atoms, and its marks are the means around their 10% and 90% points. Its count includes its share of the bonds, so a formally empty shell has one too.", "Energies are from the valence-band top, and states are counted down to −12 eV, or −17 for Ce 5d, Se 4p and Br 4p. A shell may have gaps between its marks, so its centre is a mean and needn't be a level. Weight in a distant band can pull a mark far out, and the centre too.", "The shares of the highest filled and the lowest empty state are means over any states that are degenerate with them. Those within 0.3 eV can differ, since a flatter band nearby can outweigh that state.", "The rest of the states lies in shells that aren't named, such as most elements' outer s, or in no orbital, as between the atoms. Most metals' empty p shells aren't projected on, so their neighbours' counts and shares take in part of that weight.", "The d shell of Ce is wide enough to take in part of the neighbours' states, so its weight in the filled states can be too high.", "These states are calculated without spin–orbit coupling, which would split Br 4p, Ce 4f and Se 4p.", "The remaining notes are on the crystal's structure and ground state.", "r²SCAN leaves the 4f electron of trivalent Ce at the Fermi level, which can make an insulator a metal. A partly filled 4f shell has several states in r²SCAN, and a calculation can end in one that is up to 0.1 eV per atom above the lowest."], "caution": "The crystal's structure or ground state is in some doubt; see the notes after the results.", "structure": {"cell": {"a": 6.767, "b": 7.007, "c": 7.704, "alpha": 93, "beta": 99.53, "gamma": 100.06}, "sites": [["Ce", "1a", 0, 0, 0], ["Se", "2i", 0.3025, 0.5413, 0.3613], ["Se", "2i", 0.37, 0.2879, 0.5295], ["Br", "2i", 0.0757, 0.8226, 0.6854], ["Br", "2i", 0.1941, 0.3538, 0.9209], ["Br", "2i", 0.3676, 0.934, 0.1899]], "relaxed_in": "r²SCAN+rVV10", "starting_structure": "a calculated one from the Alexandria database"}, "values": {"filled_shells": {"Ce 5d": {"electrons_per_atom": 2.0, "centre_eV": null, "lower_mark_eV": null, "upper_mark_eV": -1.1}, "Ce 4f": {"electrons_per_atom": 1.0, "centre_eV": -0.87, "lower_mark_eV": -1.5, "upper_mark_eV": -0.4}, "Se 4p": {"electrons_per_atom": 3.8, "centre_eV": null, "lower_mark_eV": null, "upper_mark_eV": -0.6}, "Br 4p": {"electrons_per_atom": 5.3, "centre_eV": -1.34, "lower_mark_eV": -2.5, "upper_mark_eV": -0.5}}, "shares_within_0.3_eV_of_the_valence_band_top_percent": {"Br 4p": 57, "Se 4p": 37, "Ce 4f": 3, "Ce 5d": 1, "the rest": 1}, "shares_within_0.3_eV_of_the_conduction_band_bottom_percent": {"Ce 4f": 85, "Se 4p": 12, "Br 4p": 3}, "shares_of_the_highest_filled_state_percent": {"Br 4p": 53, "Se 4p": 40, "Ce 4f": 6, "the rest": 1}, "shares_of_the_lowest_empty_state_percent": {"Se 4p": 76, "Ce 4f": 21, "Br 4p": 2, "the rest": 1}}, "ground_state": {"method": "r²SCAN+rVV10", "program": "our DFT code", "energy_above_hull_meV_per_atom": 14, "magnetic_order": "none"}, "notes_on_the_results": {"notes": ["Part of Ce 5d lies far down, among the s bands, which pull its lower mark down to −13.6 eV, and can pull its centre too, which comes out at −3.29 eV, so neither is given as a value.", "Part of Se 4p lies far down, among the s bands, which pull its lower mark down to −8.1 eV, and can pull its centre too, which comes out at −3.21 eV, so neither is given as a value.", "The remaining notes are on the crystal's structure and ground state.", "In our tests on crystals of molecules, so narrow a gap in r²SCAN+rVV10 was typically 25 to 40% narrower than HSE06's, which may itself be too narrow.", "Its Ce comes out tetravalent, with no moment, which is doubtful in a compound without N, O, F or Cl: in our tests Ce was trivalent in all 30 such compounds that had a gap and a measured structure, though most of their formulas ask for that. So the real crystal, if it exists, may have moments on Ce, and then a narrower gap or none, whatever the method's usual error."]}, "run_times": {"this_property": ["Our DFT code, r²SCAN+rVV10 single point with density of states (11 atoms, 4×4×4 k-mesh, 576-point k-mesh for the density of states): 67 s on 16 vCPUs (Intel Xeon)."]}}